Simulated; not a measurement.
{"formula": "KHgRuCl6", "space_group": "P312", "property": "magnetic ground state among collinear orders", "method": {"name": "r²SCAN+rVV10", "program": "dft", "known_error": "On insulators without a U in our tests, it told rightly whether a magnet has a net moment or is an antiferromagnet in 124 of 135, missed measured ordered moments by 0.4 μB on average, and gave an order to 9 of 22 that really have none. Its competing phases and elements may have used any of our builds. Put on one zero, their energies agreed within 0.13 meV per atom in nine of ten, but about one magnetic run in fifty ended in another state."}, "notes": ["The moments are spins alone, and a site's is that within a sphere whose radius is about 0.4 of its atom's shortest bond. That holds only a third to three quarters of a 4d or 5d ion's spin.", "The values with spin–orbit coupling rest on a further run, with no atom moved and the spins started along c. All the others leave it out.", "Without a U, the gap in r²SCAN+rVV10 of a compound with moments on an open d shell can be several times too narrow.", "The magnetic orders were compared without spin–orbit coupling, which is strong on Ru, and can change which is lowest."], "caution": "Some of these results are doubtful; see the notes after them.", "structure": {"cell": {"a": 6.647, "c": 6.479}, "sites": [["K", "1a", 0, 0, 0], ["Hg", "1d", "1/3", "2/3", 0.5], ["Ru", "1f", "2/3", "1/3", 0.5], ["Cl", "6l", 0.3796, 0.0377, 0.292]], "relaxed_in": "r²SCAN+rVV10", "starting_structure": "a calculated one from the Alexandria database"}, "values": {"magnetic_order": "antiferromagnetic", "kind_of_order_is_decided_in_this_method": true, "net_moment_μB_per_formula_unit": 0.0, "site_moments_μB": {"Ru": [0.72, -0.72]}, "with_spin_orbit": {"sizes_of_spin_moments_μB": {"Ru": 0.71}}, "without_it_on_the_same_k_points": {"sizes_of_spin_moments_μB": {"Ru": 0.72}}, "list_of_orders": [{"order": "the ground state's order (spins opposed in all of the Ru–Ru pairs at 6.48 Å and 2/3 at 6.65 Å)", "energy_meV_per_magnetic_atom": -1.7}, {"order": "spins opposed in all of the Ru–Ru pairs at 6.48 Å and none at 6.65 Å", "energy_meV_per_magnetic_atom": -1.2}, {"order": "spins opposed in none of the Ru–Ru pairs at 6.48 Å and 2/3 at 6.65 Å", "energy_meV_per_magnetic_atom": -0.6}, {"order": "parallel spins", "energy_meV_per_magnetic_atom": 0}]}, "ground_state": {"method": "r²SCAN+rVV10", "program": "dft", "energy_above_hull_meV_per_atom": 37}, "notes_on_the_results": {"notes": ["By their coarse meshes of k-points, the list's energies can be several meV off.", "Spins are opposed in all of the Ru–Ru pairs at 6.48 Å and in 2/3 at 6.65 Å. The spins form alternating (101) layers, 4.3 Å apart. With its spins parallel, the net moment is 1.00 μB per formula unit, which counts the spin outside the spheres too.", "This is the lowest state found from five collinear starts. The list's distances and energies, per Ru, are from rougher runs with fewer k-points, on the structure relaxed from parallel spins. With the full k-points, and relaxed only where that promised a gain, this state lies 1.7 meV per Ru below parallel spins. Relaxing this order promised next to no gain, so its structure is the one to which the parallel start relaxed. The list leaves out the state without moments, which lies at +256. In the list, the state at 0 is a metal."]}}